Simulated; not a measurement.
{"property": "capture of carriers at a defect's level", "host": "wurtzite AlN", "formula": "AlN", "space_group": "P6_3mc", "defect": "O on a site of N next to a vacancy of Al", "symbol": "O_N–v_Al", "level": "(+1/0)", "series": ["Capture at the levels of O_N–v_Al in wurtzite AlN", "Capture at the (+1/0) level of O_N in wurtzite AlN, alone and with a neighbouring defect", "Capture at the (+1/0) level of v_Al in wurtzite AlN, alone and with a neighbouring defect"], "method": "Every value is calculated by DFT, and not measured, in our plane-wave PAW DFT code. Each is under its method's name: the screened hybrid HSE06; DD-r²SCAN, which is r²SCAN with a share of 1/ε∞ = 0.236 of unscreened exact exchange; the middle-range hybrid HISS; or plain r²SCAN, whose gap is too narrow. The cell has 160 sites, on r²SCAN's lattice, with one mean-value k-point and smooth cutoffs centred on 510 eV (HSE06 and HISS) and 540 eV (DD-r²SCAN and r²SCAN). Each charge's start came from a search of many sites, shapes and spins in r²SCAN and HSE06, on an earlier build. HSE06 relaxed those starts. To find two states that a downhill path joins, one charge's structure is then given the other charge and relaxed. Each method relaxed both states at those spins, and followed each along the line through the minima, with closed shells kept unpolarised. Lower electronic states were searched for at both minima's structures, and not at the other points. The points take a looser SCF tolerance than the default, which moved a test's energy by under 0.2 meV. Where the carrier leaves its orbital on the defect, the difference of the two curves is extended as a straight line. Levels have Kumagai and Oba's correction (Phys. Rev. B 89, 195205), and count from that method's own band edges. The ions beyond the cell are added, as a second vibration that a point charge displaces, to the relaxation energies, Huang–Rhys factors, light, barriers and cross-sections. Cross-sections follow Alkauskas, Yan and Van de Walle (Phys. Rev. B 90, 075202), on each method's anharmonic curves. All take HSE06's electron–phonon coupling with the bands within 26 meV of the edge, uncorrected for the cell's charge, and a point charge's Sommerfeld factor at HSE06's harmonic mean mass. That analysis is by our own code. There is no spin–orbit coupling, dispersion term, vibrational entropy or narrowing of the gap by vibrations.", "lab_check": {"result": "This kind missed most of the marks that were set before it was compared with measurements. Only its levels passed. The figures are HSE06's, mostly for Si, Ge and GaN, and no gate oxide or silicon nitride was checked.", "levels": "Passed in HSE06 and DD-r²SCAN, and missed in the other two. 55 of 57 were found, and missed by 0.13 eV on average (10% of the gap), and by up to 0.67. DD-r²SCAN's missed by 0.13, HISS's by 0.18 and r²SCAN's by 0.28. Differences within a host missed by 0.14 eV, which is 90% of their mean size, though those over 0.2 eV had the right sign in 93% of pairs. The only three in oxides (Ga₂O₃ and ZnO) were all about 0.4 eV too shallow (34 to 71% of their depth). HSE06's gaps of GaN and AlN are 8% too narrow, and the other hybrids' 5 to 16% too wide. Oxides' gaps may be further off.", "relaxation_energies": "Missed. 20 were too large by 0.17 eV on average (53% of the measured mean), as an offset and not a factor, and the other hybrids' were larger still. In GaN about 0.07 eV of that comes from how the measured ones are defined. Changes within a host were good to 28%, and those over 0.1 eV had the right sign in 96% of pairs. Ten phonon energies were 37% too low, largely as they leave out the ions beyond the cell.", "light": "Missed. All 16 energies were too low, by 0.45 eV on average (17%; DD-r²SCAN's missed by 12% and HISS's by 11%) and by up to 1.3 in ZnO, though changes over 0.2 eV within a host all had the right sign. Ten widths in GaN were within 11% on average, but their order was unreliable.", "cross_sections": "Missed badly. 30 of 44 got a value. The 16 that release under three times their relaxation energy were off by a median factor of 10, and by up to 10⁵. The other 14 were off by a median factor of about 6,000, and by up to 10¹⁰ or more, nearly all too low, as were all 7 at attractive centres.", "barriers": "Missed. The cross-sections' own had a value for only 11, which missed by 0.02 eV on average, or as much as their size. Of the 16 classical barriers on the curves, 8 were under 0.1 eV, and the rest were 0.12 to 2.3 eV. So a high barrier or a small cross-section here doesn't show that the real capture is slow."}, "known_error": "A random sample, of 69 levels of 25 defects, was repeated in HSE06 in a cell about twice as large, at one k-point. In gaps over 2 eV the levels moved by 0.3% of the gap on average, the relaxation energies by 1.5% of their mean and the barriers by 5% of theirs. In narrower gaps those were 1.3%, 7% and 27%, the last mostly in a few cases. Cross-sections typically moved under twofold, but at worst by over 10⁵ (in Ge). By the later, fuller set of those repeats, about one in nine distances between the minima, and one in seven Huang–Rhys factors, moved by 10% or more. Searching 26 crossings in all coordinates changed their barriers by about 20% of their mean, and lowered 5 by over 0.1 eV. In a small cell, VASP's HSE06 repeated 172 sums of the two relaxation energies to 0.3% of their mean in the wider gaps, and to 0.5% in the narrower. In one more it ended in another electronic state, and was 55% higher. A barrier that rests on an extended curve is rough. Searching 61 defects again, with three times the random moves, found a lower state at 7 of their 183 stable charges (4%).", "definitions": "Q is the mass-weighted distance along the straight line from the higher charge's minimum (x = 0) to the lower's (x = 1). A charge's relaxation energy is its energy at the other's structure above its own minimum. Its phonon energy is from the cell's curvature along Q about that minimum, and its Huang–Rhys factor counts the phonons in its relaxation. A barrier on the curves is the least classical energy at which the two states meet, with the carrier at its band's edge. Tunnelling or a crossing off the line can make a real activation energy far lower, and a repulsive centre's field adds to it. Marcus's is (released − λ)²/4λ, for the mean relaxation energy λ, where the two are within twofold. A capture is inverted if it releases more than the final charge's relaxation energy. Light's energies are vertical ones, between the level and that band's edge. They're given where they lie in the gap and both charges keep the carrier on the defect, and don't show that it glows. A width is at half height, for a Gaussian. It takes one vibration along the line for all those in the cell, and so is narrower than they would give wherever soft and stiff ones both take part. A cross-section is for direct capture by many phonons alone, into one final structure, and is the coefficient over √(3kT/m), with the density-of-states mass. It leaves out capture through excited or hydrogen-like states, other vibrations, Auger capture and light, so a real one can be far larger. The carrier is taken to be in its band, though many oxides trap holes by themselves. A host's atom between the sites, with an empty site beside it, has sometimes just swung aside by about 1 Å, with its bonds whole. A small v is a vacancy.", "notes_with_values_in_HSE06_unless_they_name_another_method": ["Some of these results are doubtful; see the notes after them."], "band_gap_eV": {"HSE06": 5.59, "DD-r²SCAN": 6.65, "HISS": 6.62, "r²SCAN": 4.91}, "level_above_valence_band_eV": {"HSE06": 1.18, "DD-r²SCAN": 1.78, "HISS": 1.76, "r²SCAN": 0.52}, "distance_between_the_minima_u½Å": {"HSE06": 1.04, "DD-r²SCAN": 1.08, "HISS": 1.1, "r²SCAN": 0.88}, "longest_move_of_an_atom_Å": {"HSE06": 0.11, "DD-r²SCAN": 0.1, "HISS": 0.1, "r²SCAN": 0.07}, "part_of_each_relaxation_energy_from_ions_beyond_the_cell_eV": 0.2, "states": [{"charge": 1, "net_spin_μB": 1, "structure_in_HSE06": "One O lies on a 4-fold site of N, with 3 Al at 1.83 to 1.84 Å. A 4-fold site of Al is empty, 2.14 Å from the O.", "relaxation_energy_eV": {"HSE06": 0.63, "DD-r²SCAN": 0.77, "HISS": 0.85, "r²SCAN": 0.45}, "phonon_energy_meV": {"HSE06": 58, "DD-r²SCAN": 63, "HISS": 66, "r²SCAN": 52}, "Huang_Rhys_factor": {"HSE06": 9.2, "DD-r²SCAN": 11.0, "HISS": 12.0, "r²SCAN": 6.6}}, {"charge": 0, "net_spin_μB": 2, "structure_in_HSE06": "One O lies on a 4-fold site of N, with 3 Al at 1.82 Å. A 4-fold site of Al is empty, 2.18 Å from the O.", "relaxation_energy_eV": {"r²SCAN": 0.46}, "phonon_energy_meV": {"HSE06": 54, "DD-r²SCAN": 63, "HISS": 68, "r²SCAN": 53}, "Huang_Rhys_factor": {"HSE06": 7.8, "DD-r²SCAN": 8.8, "HISS": 10.0, "r²SCAN": 6.6}}], "electron_capture": {"reaction": "O_N–v_Al(+1) + e⁻ → O_N–v_Al(0)", "centre": "attractive", "energy_released_eV": {"HSE06": 4.41, "DD-r²SCAN": 4.87, "HISS": 4.86, "r²SCAN": 4.39}, "barrier_rests_on_an_extended_curve_in": "HSE06, DD-r²SCAN and HISS", "barrier_on_the_curves_eV": {"HSE06": "over 2.5", "DD-r²SCAN": "over 2.5", "HISS": "over 2.5", "r²SCAN": "over 2.5"}, "Marcus's_barrier_eV": {"HSE06": "over 2.5", "DD-r²SCAN": "over 2.5", "HISS": "over 2.5", "r²SCAN": "over 2.5"}, "emitted_light_eV": {"HSE06": 3.89, "DD-r²SCAN": 4.23, "HISS": 4.1, "r²SCAN": 3.93}, "its_width_at_0_K_eV": {"r²SCAN": 0.45}, "absorbed_light_that_frees_the_carrier_eV": {"HSE06": 5.04, "DD-r²SCAN": 5.64, "HISS": 5.71, "r²SCAN": 4.84}, "doubts_on_the_cross_section": "In HSE06 the capture releases over three times its relaxation energy, where one vibration gives far too little, and other routes usually take over. The coupling was taken at a minimum beyond the stretch over which the curves follow one orbital, so it may be another orbital's. An attractive centre often captures much faster through its hydrogen-like states.", "direct_multiphonon_cross_section_at_300_K_cm²": {"HSE06": "under 1e-24", "DD-r²SCAN": "under 1e-24", "HISS": "under 1e-24", "r²SCAN": "under 1e-24"}, "in_HSE06": {"coupling_eV_per_u½Å": 0.011, "coupling_taken_at": "O_N–v_Al(+1)", "Sommerfeld_factor_at_300_K": 11.0}}, "hole_capture": {"reaction": "O_N–v_Al(0) + h⁺ → O_N–v_Al(+1)", "centre": "neutral", "energy_released_eV": {"HSE06": 1.18, "DD-r²SCAN": 1.78, "HISS": 1.76, "r²SCAN": 0.52}, "barrier_rests_on_an_extended_curve_in": "DD-r²SCAN", "barrier_on_the_curves_eV": {"r²SCAN": 0.0}, "Marcus's_barrier_eV": {"HSE06": 0.16, "DD-r²SCAN": 0.41, "HISS": 0.29, "r²SCAN": 0.0}, "emitted_light_eV": {"HSE06": 0.55, "DD-r²SCAN": 1.01, "HISS": 0.91, "r²SCAN": 0.07}, "its_width_at_0_K_eV": {"DD-r²SCAN": 0.58, "HISS": 0.61}, "absorbed_light_that_frees_the_carrier_eV": {"HSE06": 1.7, "DD-r²SCAN": 2.42, "HISS": 2.52, "r²SCAN": 0.98}, "doubts_on_the_cross_section": "The coupling was taken at a minimum beyond the stretch over which the curves follow one orbital, so it may be another orbital's.", "direct_multiphonon_cross_section_at_300_K_cm²": {"HSE06": 1.3e-15, "DD-r²SCAN": 4.6e-17, "HISS": 1.6e-16, "r²SCAN": 7.6e-15}, "its_range_among_the_hybrids_in_decades": 1.5, "in_HSE06": {"coupling_eV_per_u½Å": 0.053, "coupling_taken_at": "O_N–v_Al(+1)", "Sommerfeld_factor_at_300_K": 1.0, "coefficient_at_300_K_cm³_per_s": 1.2e-08, "cross_section_cm²": {"150 K": 1.4e-15, "450 K": 1.4e-15}, "its_activation_energy_near_300_K_eV": 0.0}}, "agreement_between_methods": {"the_level_lies": {"in the gap's lower half": "HSE06, DD-r²SCAN, HISS and r²SCAN"}, "the_lower_barrier_on_the_curves_is": {"the hole's": "HSE06, DD-r²SCAN, HISS and r²SCAN"}, "the_electron's_capture_is": {"inverted": "HSE06, DD-r²SCAN, HISS and r²SCAN"}, "the_hole's_capture_is": {"inverted": "HSE06, DD-r²SCAN, HISS and r²SCAN"}, "range_of_λ_among_the_hybrids_as_percent_of_its_mean": 33}, "atoms_in_HSE06": {"orbital_that_takes_the_carrier": "By Löwdin's projections at x = 0.5 and one k-point, which can make like atoms differ, it has 78% on N3 (mostly p), and 2% on the half of the atoms that is furthest from the defect.", "bonds_and_near_distances_that_change_most_Å_from_+1_to_0": ["N1–N3 3.474 → 3.365", "N2–N3 3.475 → 3.366", "N3–Al6 1.887 → 1.824", "Al5–N3 1.887 → 1.824", "Al4–N3 1.890 → 1.830", "N3–O1 3.483 → 3.437", "Al7–N7 1.896 → 1.927", "Al6–N6 1.892 → 1.923", "Al5–N5 1.892 → 1.922"], "shortest_distances_between_a_vacancy's_neighbours_Å": ["N–N 3.47 → 3.37 (3.07 in the perfect crystal)", "N–N 3.48 → 3.37 (3.07 in the perfect crystal)", "N–O 3.48 → 3.44 (3.07 in the perfect crystal)", "N–N 3.53 → 3.49 (3.11 in the perfect crystal)", "N–O 3.53 → 3.55 (3.11 in the perfect crystal)", "N–O 3.53 → 3.55 (3.11 in the perfect crystal)"], "columns": "atom | place at x = 0, in Å from the defect's middle | move to x = 1, in Å | moments at x = 0 and 1, in μB | Bader charges likewise", "nearest_atoms": ["O1 | 0.00 1.02 -0.34 | 0.00 0.03 -0.02 | 0.00 0.00 | -1.75 -1.75", "Al1 | 1.56 1.71 0.32 | 0.00 -0.01 0.01 | 0.00 0.00 | 2.50 2.50", "Al2 | -1.56 1.71 0.32 | 0.00 -0.01 0.01 | 0.00 0.00 | 2.50 2.50", "Al3 | 0.00 0.80 -2.16 | 0.00 0.00 0.00 | 0.00 0.00 | 2.50 2.50", "N1 | 1.76 -2.04 -0.33 | -0.02 0.01 0.01 | 0.73 0.67 | -1.74 -1.81", "N2 | -1.76 -2.04 -0.33 | 0.02 0.01 0.01 | 0.73 0.67 | -1.74 -1.81", "N3 | 0.00 -1.03 2.48 | 0.00 -0.01 -0.11 | -0.70 0.20 | -1.76 -2.26", "Al4 | 0.00 0.83 2.85 | 0.00 -0.08 -0.03 | -0.03 0.01 | 2.48 2.48", "Al5 | 1.61 -1.95 2.84 | -0.07 0.04 -0.03 | -0.03 0.01 | 2.48 2.48", "Al6 | -1.61 -1.95 2.85 | 0.07 0.04 -0.03 | -0.03 0.01 | 2.48 2.48", "N4 | 0.00 0.78 4.73 | 0.00 0.01 0.00 | -0.04 0.01 | -2.46 -2.48", "N5 | 1.56 -1.92 4.74 | 0.01 -0.01 0.00 | -0.04 0.01 | -2.46 -2.48", "N6 | -1.56 -1.92 4.74 | -0.01 -0.01 0.00 | -0.04 0.01 | -2.46 -2.48", "Al7 | 0.00 -1.02 5.32 | 0.00 0.00 -0.05 | -0.01 0.00 | 2.48 2.48", "N7 | 0.00 -1.02 7.21 | 0.00 0.00 -0.02 | 0.00 0.00 | -2.48 -2.48"]}, "curves_in_HSE06": {"columns": "x | Q in u½Å | the cell's energy in eV above its own minimum, of O_N–v_Al(+1) | of O_N–v_Al(0). Brackets mark a point that the curve leaves out, as one charge's electrons are changing their state there or before it, and a dash one that wasn't obtained.", "points": ["-2.52 | -2.61 | 2.590 | (3.869)", "-1.83 | -1.90 | 1.393 | (2.466)", "-1.19 | -1.23 | 0.596 | (1.458)", "-0.57 | -0.59 | 0.139 | (0.759)", "0.00 | 0.00 | 0.000 | (0.324)", "0.25 | 0.26 | 0.027 | 0.189", "0.50 | 0.52 | 0.107 | 0.087", "0.75 | 0.78 | 0.241 | 0.023", "1.00 | 1.04 | 0.428 | 0.000", "1.63 | 1.69 | 1.126 | 0.157", "2.22 | 2.30 | (1.988) | 0.614", "2.82 | 2.92 | – | 1.406", "3.45 | 3.57 | – | 2.603"]}, "host_crystal": {"primitive_cell_Å": ["3.1071 0.0000 0.0000", "-1.5536 2.6908 0.0000", "0.0000 0.0000 4.9789"], "supercell_matrix": [[-4, 0, 0], [1, -2, 2], [2, 5, 0]], "nearest_image_Å": 12.4, "means_over_directions_in_r²SCAN": {"optical_permittivity": 4.24, "static_permittivity": 8.23, "mean_longitudinal_optical_phonon_meV": 113}, "masses_of_one_band_and_valley_in_HSE06": {"electron": {"density_of_states": 0.3, "harmonic_mean": 0.3}, "hole": {"density_of_states": 1.6, "harmonic_mean": 0.64}}}, "notes_on_the_results": {"notes_with_values_in_HSE06_unless_they_name_another_method": ["In the search for starts O_N–v_Al(+1) had another spin within 0.1 eV, so its spin is undecided.", "O_N–v_Al(+1) has opposed moments, and may be a broken-symmetry stand-in for its true spin state.", "In the search for starts O_N–v_Al(0) had another spin within 0.1 eV, so its spin is undecided.", "In HSE06, DD-r²SCAN and HISS O_N–v_Al(0) changes its electronic state on the way to the conduction band, probably as its remaining hole hops to the carrier's atom. Its curve is extended from before that change."]}, "run_times": ["HSE06 relaxation and search for lower electronic states in our DFT code, 3 runs (159 atoms): 19 to 27 s each on one H100.", "HSE06 in our DFT code: both charges' relaxations, the points of both curves, and the searches for lower electronic states (159 atoms): 161 s on one H100.", "HSE06 relaxation of the perfect supercell, and band edges in the primitive cell, in our DFT code (160 atoms): 10 s on one H200.", "HSE06 electron–phonon couplings with the band edges in our DFT code (159 atoms): 116 s on one H100.", "DD-r²SCAN in our DFT code: both charges' relaxations, the points of both curves, and the searches for lower electronic states (159 atoms): 185 s on one H100.", "DD-r²SCAN relaxation of the perfect supercell, and band edges in the primitive cell, in our DFT code (160 atoms): 15 s on one H200.", "HISS in our DFT code: both charges' relaxations, the points of both curves, and the searches for lower electronic states (159 atoms): 202 s on one H100.", "HISS relaxation of the perfect supercell, and band edges in the primitive cell, in our DFT code (160 atoms): 26 s on one H200.", "r²SCAN in our DFT code: both charges' relaxations, the points of both curves, and the searches for lower electronic states (159 atoms): 837 s on 32 vCPUs (AMD EPYC 9755).", "r²SCAN relaxation of the perfect supercell, and band edges in the primitive cell, in our DFT code (160 atoms): 20 s on one H200."]}